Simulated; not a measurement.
{"series": "one dangling bond's passivants (at H156, a dangling bond on Ga, backed by three N) in a stack of SiO₂ on the polar faces of Al₀.₂₅Ga₀.₇₅N, by the passivant", "what_changes": "the passivant", "about": "These values are gathered from the members' own records, and the series may have further members that aren't given here. A pair of members is compared in the methods that have both. The methods disagree on it if two put it in opposite orders, each by more than any stated margin, and it's otherwise too close to tell if one is within that margin. Signs are counted likewise. A percentage is null where the mean size is within the margin. Agreement between methods doesn't show that they're right.", "quantities": [{"quantity": "the binding energy against the free atoms or radicals, in eV, with the Fermi level at mid-gap in Al₀.₂₅Ga₀.₇₅N", "methods_and_checks": ["Plane-wave PAW DFT, with waves that fade out about a cutoff of 510 eV and end at 561, the one k-point (¼, ¼, ¼) and 0.01 eV of Gaussian smearing. The meta-GGA r²SCAN and the screened hybrid HSE06 each relaxed all the atoms, at a fixed lattice. The learned potential PET-MAD proposed the forms. Each defect is in its lowest held charge, and a group such as OH is whole unless a note says otherwise. A layer's band edges are calculated apart, in the same functional on a k-mesh, and lined up by the potential at its inner atoms. They are the bulk material's, and lack a thin layer's confinement, though a monolayer's are those of the lone sheet. A crystal's have r²SCAN's shift from spin–orbit coupling, which nothing else has, and a glass's lie in the tails of its bands. Against 10 measured activation energies of H₂'s reaction with dangling bonds and of the H's loss, with zero-point terms, HSE06 was 0.35 eV off on average (16% of their size). That missed our marks, but beat predicting no change between like cases. The others' mean misses were: HISS 0.36 eV (17%), r²SCAN 0.39 eV (18%). At the Si and Ge of a channel, its barriers counted from H₂ in the gas were on average 0.33 eV too low (21%), and its energies to free an H atom 0.48 eV too high (18%). Some of the measured barriers count from H₂ dissolved in the oxide, which could move that first error by 0.1 eV (6%) either way. Those are all in Si, SiGe, SiC or SiO₂, and no other material's, passivant's or step's energy was checked. r²SCAN's anharmonic X–H stretches were on average 2.6% from 12 measured ones, some of them on free surfaces. That failed our check, as it did no better between like cases than predicting no change. Against 10 measured levels of dangling bonds at Si and SiC under SiO₂, HSE06 was 0.58 eV off on average (28% of the gap). That failed our check, as it did no better between like cases than predicting no change. On Si its +1/0 levels were on average 0.31 eV too low (28%), and its 0/−1 levels 0.13 eV too high (12%). On SiC those of a C adatom over a second-layer C, which may not be the measured centre, were 2.01 eV too high (62%). On the hollow site, which was tried afterwards, its +1/0 level was 0.43 eV too low (13%), and its 0/−1 level 0.92 eV too high (28%). Against 46 measured levels of main-group defects in bulk crystals, placed in the middle of such stacks' channels, HSE06 gave a value for 43, and was 0.13 eV off on average (7% of the gap). That missed our marks, but beat predicting no change between like cases. Against 24 measured levels of transition metals placed likewise, HSE06 was 0.18 eV off on average (13% of the gap). That passed our check. Against 9 measured levels in insulators, which are less surely assigned, HSE06 gave a value for 7, and was 0.54 eV off on average (8% of the insulator's calculated gap), mostly too low. That missed our marks, but beat predicting no change between like cases. Against 36 measured valence offsets at insulators, HSE06 was 0.73 eV off on average (36% of their size), mostly too low. That missed our marks, but beat predicting no change between like cases. HSE06's isotropic hyperfine couplings were a median of 22% from 9 measured ones. That missed our marks, but beat predicting no change between like cases. For SiO₂ on the polar faces of Al₀.₂₅Ga₀.₇₅N, the HSE06 barrier for holes from Al₀.₂₅Ga₀.₇₅N into amorphous SiO₂, at its (0001) face, is 2.27 eV (70%) under one laboratory's measurement."], "members": [{"member": "Cl", "note": "At mid-gap HSE06 has the charge +1 when bare, and 0 with the passivant. The stack was built round an H atom at this site, so a larger passivant may have less room than one that was there as the insulator grew. In HSE06 the passivant isn't only a cap, as it also bonds to other atoms: in charge −1, Al136; in charge −2, Al136 and Ga137. Such a charge's energies aren't those of one bond. In HSE06's charge 0 the passivant has left the defect's own atoms, and bonds to Al136 and Ga137. With the passivant: In HSE06's charge 0 every held start rebonded, so that the defect left the site at which it was made, or spread into the glass. A level to a charge that stayed includes that rearrangement, which needn't be undone when the carrier returns. With the passivant: In r²SCAN charge −1 lies 0.56 eV lower, by its relaxation alone, once the defect has moved to a site nearby, which isn't counted here. With the passivant: In r²SCAN charge −2 lies 0.21 eV lower, by its relaxation alone, once the defect has moved to a site nearby, which isn't counted here. ", "HSE06": 2.47, "HISS": 2.57, "r²SCAN": 2.91}, {"member": "F", "note": "At mid-gap HSE06 has the charge +1 when bare, and 0 with the passivant. The stack was built round an H atom at this site, so a larger passivant may have less room than one that was there as the insulator grew. In HSE06 the passivant isn't only a cap, as it also bonds to other atoms: in charge 0, Ga137. Such a charge's energies aren't those of one bond.", "HSE06": 4.12, "HISS": 4.21, "r²SCAN": 4.62}, {"member": "H", "note": "At mid-gap HSE06 has the charge +1 when bare, and 0 with the passivant. At the valence edge the capped site is only metastable, as HSE06 puts it 3.10 eV over the bare defect and a separate proton. The energies given are the capped site's, and no form with the H as a proton beside the bare defect is counted.", "HSE06": 2.11, "HISS": 2.18, "r²SCAN": 2.45}, {"member": "NH₂", "note": "At mid-gap HSE06 has the charge +1 when bare, and 0 with the passivant. The stack was built round an H atom at this site, so a larger passivant may have less room than one that was there as the insulator grew. In HSE06 the passivant isn't only a cap, as it also bonds to other atoms: in charge +2, N122; in charge 0, Ga137. Such a charge's energies aren't those of one bond.", "HSE06": 2.63, "HISS": 2.8, "r²SCAN": 2.91}, {"member": "O", "note": "At mid-gap HSE06 has the charge +1 when bare, and −1 with the passivant. The stack was built round an H atom at this site, so a larger passivant may have less room than one that was there as the insulator grew. In HSE06 the passivant isn't only a cap, as it also bonds to other atoms: in charge 0, Al136; in charge −1, Al136 and Ga137. Such a charge's energies aren't those of one bond. In HSE06's charge +1 the passivant has left the defect's own atoms, and bonds to N122 and Al136. With the passivant: In HSE06's charge +1 every held start rebonded, so that the defect left the site at which it was made, or spread into the glass. A level to a charge that stayed includes that rearrangement, which needn't be undone when the carrier returns.", "HSE06": 3.65, "HISS": 3.56, "r²SCAN": 4.42}, {"member": "OH", "note": "At mid-gap HSE06 has the charge +1 when bare, and 0 with the passivant. The stack was built round an H atom at this site, so a larger passivant may have less room than one that was there as the insulator grew. In HSE06 the passivant isn't only a cap, as it also bonds to other atoms: in charge +2, N122; in charge 0, Al136 and Ga137. Such a charge's energies aren't those of one bond.", "HSE06": 3.4, "HISS": 3.46, "r²SCAN": 3.83}, {"member": "SH", "note": "At mid-gap HSE06 has the charge +1 when bare, and 0 with the passivant. The stack was built round an H atom at this site, so a larger passivant may have less room than one that was there as the insulator grew. In HSE06 the passivant isn't only a cap, as it also bonds to other atoms: in charge +2, N122 and Al136; in charge +1, Al136; in charge 0, Ga137. Such a charge's energies aren't those of one bond. In HSE06's charge +2 the group has come apart, as H268 has left it. In HSE06's charge +1 the group has come apart, as H268 has left it. With the passivant: In HSE06's charge +2 and +1 every held start rebonded, so that the defect left the site at which it was made, or spread into the glass. A level to a charge that stayed includes that rearrangement, which needn't be undone when the carrier returns. With the passivant: In r²SCAN charge 0 lies 0.44 eV lower, by its relaxation alone, once the defect has moved to a site nearby, which isn't counted here.", "HSE06": 1.33, "HISS": 1.48, "r²SCAN": 1.71}], "agreement": {"margin": 0.05, "all methods": {"on_each_member's_sign": {"agree": 7, "disagree": 0}, "on_each_pair's_order": {"agree": 20, "disagree": 0, "too_close_to_tell": 1}}, "HISS against HSE06": {"on_each_member's_sign": {"agree": 7, "disagree": 0}, "on_each_pair's_order": {"agree": 21, "disagree": 0}, "mean_difference": 0.0786, "mean_absolute_difference_as_percent_of_the_mean_size": 3.7, "mean_absolute_difference_in_changes_between_members_as_percent_of_their_mean_size": 8.0}, "r²SCAN against HSE06": {"on_each_member's_sign": {"agree": 7, "disagree": 0}, "on_each_pair's_order": {"agree": 20, "disagree": 0, "too_close_to_tell": 1}, "mean_difference": 0.449, "mean_absolute_difference_as_percent_of_the_mean_size": 15.9, "mean_absolute_difference_in_changes_between_members_as_percent_of_their_mean_size": 14.9}}}, {"quantity": "the energy that passivation takes up, in eV, with atoms exchanged with their elements and the Fermi level at mid-gap in Al₀.₂₅Ga₀.₇₅N"}, {"quantity": "the level +2/+1 with the passivant, in eV over the valence edge of Al₀.₂₅Ga₀.₇₅N", "methods_and_checks": ["Plane-wave PAW DFT, with waves that fade out about a cutoff of 510 eV and end at 561, the one k-point (¼, ¼, ¼) and 0.01 eV of Gaussian smearing. The meta-GGA r²SCAN and the screened hybrid HSE06 each relaxed all the atoms, at a fixed lattice. The learned potential PET-MAD proposed the forms. Each defect is in its lowest held charge, and a group such as OH is whole unless a note says otherwise. A layer's band edges are calculated apart, in the same functional on a k-mesh, and lined up by the potential at its inner atoms. They are the bulk material's, and lack a thin layer's confinement, though a monolayer's are those of the lone sheet. A crystal's have r²SCAN's shift from spin–orbit coupling, which nothing else has, and a glass's lie in the tails of its bands. Against 10 measured activation energies of H₂'s reaction with dangling bonds and of the H's loss, with zero-point terms, HSE06 was 0.35 eV off on average (16% of their size). That missed our marks, but beat predicting no change between like cases. The others' mean misses were: HISS 0.36 eV (17%), r²SCAN 0.39 eV (18%). At the Si and Ge of a channel, its barriers counted from H₂ in the gas were on average 0.33 eV too low (21%), and its energies to free an H atom 0.48 eV too high (18%). Some of the measured barriers count from H₂ dissolved in the oxide, which could move that first error by 0.1 eV (6%) either way. Those are all in Si, SiGe, SiC or SiO₂, and no other material's, passivant's or step's energy was checked. r²SCAN's anharmonic X–H stretches were on average 2.6% from 12 measured ones, some of them on free surfaces. That failed our check, as it did no better between like cases than predicting no change. Against 10 measured levels of dangling bonds at Si and SiC under SiO₂, HSE06 was 0.58 eV off on average (28% of the gap). That failed our check, as it did no better between like cases than predicting no change. On Si its +1/0 levels were on average 0.31 eV too low (28%), and its 0/−1 levels 0.13 eV too high (12%). On SiC those of a C adatom over a second-layer C, which may not be the measured centre, were 2.01 eV too high (62%). On the hollow site, which was tried afterwards, its +1/0 level was 0.43 eV too low (13%), and its 0/−1 level 0.92 eV too high (28%). Against 46 measured levels of main-group defects in bulk crystals, placed in the middle of such stacks' channels, HSE06 gave a value for 43, and was 0.13 eV off on average (7% of the gap). That missed our marks, but beat predicting no change between like cases. Against 24 measured levels of transition metals placed likewise, HSE06 was 0.18 eV off on average (13% of the gap). That passed our check. Against 9 measured levels in insulators, which are less surely assigned, HSE06 gave a value for 7, and was 0.54 eV off on average (8% of the insulator's calculated gap), mostly too low. That missed our marks, but beat predicting no change between like cases. Against 36 measured valence offsets at insulators, HSE06 was 0.73 eV off on average (36% of their size), mostly too low. That missed our marks, but beat predicting no change between like cases. HSE06's isotropic hyperfine couplings were a median of 22% from 9 measured ones. That missed our marks, but beat predicting no change between like cases. For SiO₂ on the polar faces of Al₀.₂₅Ga₀.₇₅N, the HSE06 barrier for holes from Al₀.₂₅Ga₀.₇₅N into amorphous SiO₂, at its (0001) face, is 2.27 eV (70%) under one laboratory's measurement."], "members": [{"member": "Ge in place of the Ga", "note": "With the passivant: In HSE06 these atoms have left their sites in the clean stack, by up to 1.6 Å: in charge +2, +1 and 0, O152. The energies and levels of such a charge include that rearrangement. ", "HSE06": 1.29, "HISS": 1.56, "TASK": 0.83, "r²SCAN": 0.68}, {"member": "Mg in place of the Ga", "note": "In HSE06 these two charges are never the lowest together. With the passivant: In HSE06's charge +2 and +1 every held start rebonded, so that the defect left the site at which it was made, or spread into the glass. A level to a charge that stayed includes that rearrangement, which needn't be undone when the carrier returns.", "HSE06": 0.02, "HISS": 0.49}, {"member": "NH₂", "note": "In HSE06 these two charges are never the lowest together. The stack was built round an H atom at this site, so a larger passivant may have less room than one that was there as the insulator grew. In HSE06 the passivant isn't only a cap, as it also bonds to other atoms: in charge +2, N122; in charge 0, Ga137. Such a charge's energies aren't those of one bond.", "HSE06": 0.95, "TASK": 0.14, "r²SCAN": 0.15}, {"member": "OH", "note": "In HSE06 these two charges are never the lowest together. The stack was built round an H atom at this site, so a larger passivant may have less room than one that was there as the insulator grew. In HSE06 the passivant isn't only a cap, as it also bonds to other atoms: in charge +2, N122; in charge 0, Al136 and Ga137. Such a charge's energies aren't those of one bond.", "HSE06": 0.38, "HISS": 0.79, "TASK": -0.57, "r²SCAN": -0.47}, {"member": "SH", "note": "The stack was built round an H atom at this site, so a larger passivant may have less room than one that was there as the insulator grew. In HSE06 the passivant isn't only a cap, as it also bonds to other atoms: in charge +2, N122 and Al136; in charge +1, Al136; in charge 0, Ga137. Such a charge's energies aren't those of one bond. In HSE06's charge +2 the group has come apart, as H268 has left it. In HSE06's charge +1 the group has come apart, as H268 has left it. With the passivant: In HSE06's charge +2 and +1 every held start rebonded, so that the defect left the site at which it was made, or spread into the glass. A level to a charge that stayed includes that rearrangement, which needn't be undone when the carrier returns. With the passivant: In r²SCAN charge 0 lies 0.44 eV lower, by its relaxation alone, once the defect has moved to a site nearby, which isn't counted here.", "HSE06": 1.09, "HISS": 1.49, "TASK": 0.42, "r²SCAN": 0.41}, {"member": "Si in place of the Ga", "HSE06": 2.27, "HISS": 2.71, "TASK": 1.81, "r²SCAN": 1.55}]}, {"quantity": "the level +1/0 with the passivant, in eV over the valence edge of Al₀.₂₅Ga₀.₇₅N", "methods_and_checks": ["Plane-wave PAW DFT, with waves that fade out about a cutoff of 510 eV and end at 561, the one k-point (¼, ¼, ¼) and 0.01 eV of Gaussian smearing. The meta-GGA r²SCAN and the screened hybrid HSE06 each relaxed all the atoms, at a fixed lattice. The learned potential PET-MAD proposed the forms. Each defect is in its lowest held charge, and a group such as OH is whole unless a note says otherwise. A layer's band edges are calculated apart, in the same functional on a k-mesh, and lined up by the potential at its inner atoms. They are the bulk material's, and lack a thin layer's confinement, though a monolayer's are those of the lone sheet. A crystal's have r²SCAN's shift from spin–orbit coupling, which nothing else has, and a glass's lie in the tails of its bands. Against 10 measured activation energies of H₂'s reaction with dangling bonds and of the H's loss, with zero-point terms, HSE06 was 0.35 eV off on average (16% of their size). That missed our marks, but beat predicting no change between like cases. The others' mean misses were: HISS 0.36 eV (17%), r²SCAN 0.39 eV (18%). At the Si and Ge of a channel, its barriers counted from H₂ in the gas were on average 0.33 eV too low (21%), and its energies to free an H atom 0.48 eV too high (18%). Some of the measured barriers count from H₂ dissolved in the oxide, which could move that first error by 0.1 eV (6%) either way. Those are all in Si, SiGe, SiC or SiO₂, and no other material's, passivant's or step's energy was checked. r²SCAN's anharmonic X–H stretches were on average 2.6% from 12 measured ones, some of them on free surfaces. That failed our check, as it did no better between like cases than predicting no change. Against 10 measured levels of dangling bonds at Si and SiC under SiO₂, HSE06 was 0.58 eV off on average (28% of the gap). That failed our check, as it did no better between like cases than predicting no change. On Si its +1/0 levels were on average 0.31 eV too low (28%), and its 0/−1 levels 0.13 eV too high (12%). On SiC those of a C adatom over a second-layer C, which may not be the measured centre, were 2.01 eV too high (62%). On the hollow site, which was tried afterwards, its +1/0 level was 0.43 eV too low (13%), and its 0/−1 level 0.92 eV too high (28%). Against 46 measured levels of main-group defects in bulk crystals, placed in the middle of such stacks' channels, HSE06 gave a value for 43, and was 0.13 eV off on average (7% of the gap). That missed our marks, but beat predicting no change between like cases. Against 24 measured levels of transition metals placed likewise, HSE06 was 0.18 eV off on average (13% of the gap). That passed our check. Against 9 measured levels in insulators, which are less surely assigned, HSE06 gave a value for 7, and was 0.54 eV off on average (8% of the insulator's calculated gap), mostly too low. That missed our marks, but beat predicting no change between like cases. Against 36 measured valence offsets at insulators, HSE06 was 0.73 eV off on average (36% of their size), mostly too low. That missed our marks, but beat predicting no change between like cases. HSE06's isotropic hyperfine couplings were a median of 22% from 9 measured ones. That missed our marks, but beat predicting no change between like cases. For SiO₂ on the polar faces of Al₀.₂₅Ga₀.₇₅N, the HSE06 barrier for holes from Al₀.₂₅Ga₀.₇₅N into amorphous SiO₂, at its (0001) face, is 2.27 eV (70%) under one laboratory's measurement."], "members": [{"member": "Ge in place of the Ga", "note": "With the passivant: In HSE06 these atoms have left their sites in the clean stack, by up to 1.6 Å: in charge +2, +1 and 0, O152. The energies and levels of such a charge include that rearrangement. ", "HSE06": 1.8, "HISS": 2.28, "TASK": 1.33, "r²SCAN": 1.22}, {"member": "Mg in place of the Ga", "note": "In HSE06 these two charges are never the lowest together. With the passivant: In HSE06's charge +2 and +1 every held start rebonded, so that the defect left the site at which it was made, or spread into the glass. A level to a charge that stayed includes that rearrangement, which needn't be undone when the carrier returns.", "HSE06": -0.05, "HISS": 0.38, "TASK": -0.51, "r²SCAN": -0.45}, {"member": "NH₂", "note": "In HSE06 these two charges are never the lowest together. The stack was built round an H atom at this site, so a larger passivant may have less room than one that was there as the insulator grew. In HSE06 the passivant isn't only a cap, as it also bonds to other atoms: in charge +2, N122; in charge 0, Ga137. Such a charge's energies aren't those of one bond.", "HSE06": 0.35, "HISS": 0.73, "TASK": -0.06, "r²SCAN": -0.06}, {"member": "O", "note": "In HSE06 these two charges are never the lowest together. The stack was built round an H atom at this site, so a larger passivant may have less room than one that was there as the insulator grew. In HSE06 the passivant isn't only a cap, as it also bonds to other atoms: in charge 0, Al136; in charge −1, Al136 and Ga137. Such a charge's energies aren't those of one bond. In HSE06's charge +1 the passivant has left the defect's own atoms, and bonds to N122 and Al136. With the passivant: In HSE06's charge +1 every held start rebonded, so that the defect left the site at which it was made, or spread into the glass. A level to a charge that stayed includes that rearrangement, which needn't be undone when the carrier returns.", "HSE06": 1.57, "HISS": 2.17, "TASK": 0.49, "r²SCAN": 0.73}, {"member": "OH", "note": "In HSE06 these two charges are never the lowest together. The stack was built round an H atom at this site, so a larger passivant may have less room than one that was there as the insulator grew. In HSE06 the passivant isn't only a cap, as it also bonds to other atoms: in charge +2, N122; in charge 0, Al136 and Ga137. Such a charge's energies aren't those of one bond.", "HSE06": -0.22, "HISS": 0.05, "TASK": -0.79, "r²SCAN": -0.61}, {"member": "SH", "note": "The stack was built round an H atom at this site, so a larger passivant may have less room than one that was there as the insulator grew. In HSE06 the passivant isn't only a cap, as it also bonds to other atoms: in charge +2, N122 and Al136; in charge +1, Al136; in charge 0, Ga137. Such a charge's energies aren't those of one bond. In HSE06's charge +2 the group has come apart, as H268 has left it. In HSE06's charge +1 the group has come apart, as H268 has left it. With the passivant: In HSE06's charge +2 and +1 every held start rebonded, so that the defect left the site at which it was made, or spread into the glass. A level to a charge that stayed includes that rearrangement, which needn't be undone when the carrier returns. With the passivant: In r²SCAN charge 0 lies 0.44 eV lower, by its relaxation alone, once the defect has moved to a site nearby, which isn't counted here.", "HSE06": 1.36, "HISS": 1.64, "TASK": 1.03, "r²SCAN": 0.85}, {"member": "Si in place of the Ga", "HSE06": 2.91, "HISS": 3.52, "TASK": 2.71, "r²SCAN": 2.38}], "agreement": {"margin": 0.05, "HISS against HSE06": {"on_each_member's_sign": {"agree": 5, "disagree": 0, "too_close_to_tell": 2}, "on_each_pair's_order": {"agree": 21, "disagree": 0}, "mean_difference": 0.436, "mean_absolute_difference_as_percent_of_the_mean_size": 36.9, "mean_absolute_difference_in_changes_between_members_as_percent_of_their_mean_size": 12.3}, "TASK against HSE06": {"on_each_member's_sign": {"agree": 5, "disagree": 1, "too_close_to_tell": 1}, "on_each_pair's_order": {"agree": 20, "disagree": 1}, "mean_difference": -0.503, "mean_absolute_difference_as_percent_of_the_mean_size": 42.6, "mean_absolute_difference_in_changes_between_members_as_percent_of_their_mean_size": 22.2}, "r²SCAN against HSE06": {"on_each_member's_sign": {"agree": 5, "disagree": 1, "too_close_to_tell": 1}, "on_each_pair's_order": {"agree": 20, "disagree": 1}, "mean_difference": -0.523, "mean_absolute_difference_as_percent_of_the_mean_size": 44.3, "mean_absolute_difference_in_changes_between_members_as_percent_of_their_mean_size": 12.8}}}, {"quantity": "the level +2/0 with the passivant, in eV over the valence edge of Al₀.₂₅Ga₀.₇₅N", "methods_and_checks": ["Plane-wave PAW DFT, with waves that fade out about a cutoff of 510 eV and end at 561, the one k-point (¼, ¼, ¼) and 0.01 eV of Gaussian smearing. The meta-GGA r²SCAN and the screened hybrid HSE06 each relaxed all the atoms, at a fixed lattice. The learned potential PET-MAD proposed the forms. Each defect is in its lowest held charge, and a group such as OH is whole unless a note says otherwise. A layer's band edges are calculated apart, in the same functional on a k-mesh, and lined up by the potential at its inner atoms. They are the bulk material's, and lack a thin layer's confinement, though a monolayer's are those of the lone sheet. A crystal's have r²SCAN's shift from spin–orbit coupling, which nothing else has, and a glass's lie in the tails of its bands. Against 10 measured activation energies of H₂'s reaction with dangling bonds and of the H's loss, with zero-point terms, HSE06 was 0.35 eV off on average (16% of their size). That missed our marks, but beat predicting no change between like cases. The others' mean misses were: HISS 0.36 eV (17%), r²SCAN 0.39 eV (18%). At the Si and Ge of a channel, its barriers counted from H₂ in the gas were on average 0.33 eV too low (21%), and its energies to free an H atom 0.48 eV too high (18%). Some of the measured barriers count from H₂ dissolved in the oxide, which could move that first error by 0.1 eV (6%) either way. Those are all in Si, SiGe, SiC or SiO₂, and no other material's, passivant's or step's energy was checked. r²SCAN's anharmonic X–H stretches were on average 2.6% from 12 measured ones, some of them on free surfaces. That failed our check, as it did no better between like cases than predicting no change. Against 10 measured levels of dangling bonds at Si and SiC under SiO₂, HSE06 was 0.58 eV off on average (28% of the gap). That failed our check, as it did no better between like cases than predicting no change. On Si its +1/0 levels were on average 0.31 eV too low (28%), and its 0/−1 levels 0.13 eV too high (12%). On SiC those of a C adatom over a second-layer C, which may not be the measured centre, were 2.01 eV too high (62%). On the hollow site, which was tried afterwards, its +1/0 level was 0.43 eV too low (13%), and its 0/−1 level 0.92 eV too high (28%). Against 46 measured levels of main-group defects in bulk crystals, placed in the middle of such stacks' channels, HSE06 gave a value for 43, and was 0.13 eV off on average (7% of the gap). That missed our marks, but beat predicting no change between like cases. Against 24 measured levels of transition metals placed likewise, HSE06 was 0.18 eV off on average (13% of the gap). That passed our check. Against 9 measured levels in insulators, which are less surely assigned, HSE06 gave a value for 7, and was 0.54 eV off on average (8% of the insulator's calculated gap), mostly too low. That missed our marks, but beat predicting no change between like cases. Against 36 measured valence offsets at insulators, HSE06 was 0.73 eV off on average (36% of their size), mostly too low. That missed our marks, but beat predicting no change between like cases. HSE06's isotropic hyperfine couplings were a median of 22% from 9 measured ones. That missed our marks, but beat predicting no change between like cases. For SiO₂ on the polar faces of Al₀.₂₅Ga₀.₇₅N, the HSE06 barrier for holes from Al₀.₂₅Ga₀.₇₅N into amorphous SiO₂, at its (0001) face, is 2.27 eV (70%) under one laboratory's measurement."], "members": [{"member": "Mg in place of the Ga", "note": "With the passivant: In HSE06's charge +2 and +1 every held start rebonded, so that the defect left the site at which it was made, or spread into the glass. A level to a charge that stayed includes that rearrangement, which needn't be undone when the carrier returns.", "HSE06": -0.01, "HISS": 0.43}, {"member": "NH₂", "note": "The stack was built round an H atom at this site, so a larger passivant may have less room than one that was there as the insulator grew. In HSE06 the passivant isn't only a cap, as it also bonds to other atoms: in charge +2, N122; in charge 0, Ga137. Such a charge's energies aren't those of one bond.", "HSE06": 0.65, "HISS": 1.0, "TASK": 0.04, "r²SCAN": 0.05}, {"member": "OH", "note": "The stack was built round an H atom at this site, so a larger passivant may have less room than one that was there as the insulator grew. In HSE06 the passivant isn't only a cap, as it also bonds to other atoms: in charge +2, N122; in charge 0, Al136 and Ga137. Such a charge's energies aren't those of one bond.", "HSE06": 0.08, "HISS": 0.42, "TASK": -0.68, "r²SCAN": -0.54}], "agreement": {"margin": 0.05, "HISS against HSE06": {"on_each_member's_sign": {"agree": 2, "disagree": 0, "too_close_to_tell": 1}, "on_each_pair's_order": {"agree": 2, "disagree": 0, "too_close_to_tell": 1}, "mean_difference": 0.377, "mean_absolute_difference_as_percent_of_the_mean_size": 152.7, "mean_absolute_difference_in_changes_between_members_as_percent_of_their_mean_size": 15.2}, "TASK against HSE06": {"on_each_member's_sign": {"agree": 0, "disagree": 1, "too_close_to_tell": 1}, "on_each_pair's_order": {"agree": 1, "disagree": 0}, "mean_difference": -0.685, "mean_absolute_difference_as_percent_of_the_mean_size": 187.7, "mean_absolute_difference_in_changes_between_members_as_percent_of_their_mean_size": 26.3}, "r²SCAN against HSE06": {"on_each_member's_sign": {"agree": 0, "disagree": 1, "too_close_to_tell": 1}, "on_each_pair's_order": {"agree": 1, "disagree": 0}, "mean_difference": -0.61, "mean_absolute_difference_as_percent_of_the_mean_size": 167.1, "mean_absolute_difference_in_changes_between_members_as_percent_of_their_mean_size": 3.5}}}]}